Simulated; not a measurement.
{"molecule": "THF", "what": "How tetrahydrofuran ionises, takes up an electron and breaks into ions, in the gas", "formula": "C4H8O", "smiles": "C1CCOC1", "about": "Each species is calculated as one molecule in vacuum, in its lowest form found. Molecules are chosen to fill series, and some have never been made.", "series": ["The ions of ethers, in the gas", "Ions by the loss of H from ethers, in the gas"], "method": {"program": "PySCF 2.15.1, with density fitting. Our own code converges most of its orbitals, by direct minimisation, moves the atoms, and does some of its sums in a faster order.", "structures": "Relaxed in ωB97X-D3(BJ) and def2-TZVP (def2-SVP on C and H past 12 atoms), with core potentials beyond Kr, and with diffuse s and p functions for an anion. Differences of its forces gave the harmonic vibrations. Hirshfeld's charges and spins rest on spherical, spin-restricted Hartree–Fock atoms in their ground configurations, with fractional fillings.", "search": "A neutral's shapes, conformers and spins were searched with the learned potential OrbMol-v2, and then with DFT. Each ion was relaxed in its likely spins, first in def2-SVP, from the neutral's structure, from forms that the potential proposed and, with up to 8 atoms, from stretched and bent ones. It's the lowest form that any start reached, even if its bonds changed. Other isomers weren't searched for, and may lie lower.", "energies": "Differences of single points on those structures, with all electrons and scalar relativity (X2C), in x2c-TZVPPall with diffuse s, p and d functions (on H, x2c-TZVPall with a diffuse s). Each electronic state is the lowest found in ωB97X-D3(BJ), and the other methods start from it. Open shells are unrestricted, and so is a singlet where that was found to lower it. The main method is ωB97M-V, whose VV10 term is added after convergence, and B2GP-PLYP is a double hybrid. Each species has the spin that is lowest in ωB97M-V, unless all three other functionals put another lower. PBE0, and r²SCAN more so, tend to spread a hole or an extra electron too widely, which makes such ions too stable. An anion counts only if it holds its electron, in ωB97M-V and at its own structure, since the energy of one that doesn't depends on the basis.", "CCSD(T)": "On BHandHLYP's determinant of the same state, in x2c-QZVPPall with diffuse s to f functions (on H, x2c-TZVPPall with diffuse s and p). The empty orbitals are cut to the natural ones with fillings over about 10⁻⁴, and MP2 adds the rest. The valence is correlated, with the outer core of groups 1 to 12 and the filled d shell of groups 13 and 14. It isn't extrapolated to a complete basis.", "shared_terms": "Every method's value includes the same spin–orbit shift, from two-component X2C with Boettger's screening, in a split-valence basis, with 30% exact and 70% non-collinear Slater exchange, whose spin part is scaled where a transition metal's spin would otherwise change. In tests that scaling itself lowered a state by up to 0.14 eV (2% of an ionisation energy), and which states had it isn't recorded. The shift can also miss much of a degenerate level's lowering, which matters most in small radicals of heavy metals. Adiabatic values and thresholds are for 0 K, with the same unscaled zero-point energies. Vertical ones have none. An affinity is positive where the anion lies below the neutral.", "neutrals_whose_search_was_refined_in_PBE0-D3(BJ)_in_dft": ["THF"]}, "checks_against_measurements": ["On 58 measured vertical ionisation energies of main-group molecules (all closed-shell, and mostly halides, hydrides and organics), ωB97M-V is off by a mean of 0.14 eV (1.3%), which passes the limit of 3% that was set beforehand, as do its trends. Its mean signed error is -0.7%, and its largest is 0.64 eV. Its differences between related molecules are 8% off, and 123 of the 123 that are clearly not zero have the right sign. The other methods' mean errors are PBE0-D3(BJ) 2.6% on 58, r²SCAN-D4 3.9% on 58, B2GP-PLYP-D3(BJ) 1.5% on 58, CCSD(T) 0.8% on 57.", "On 34 measured adiabatic ionisation energies of main-group molecules (mostly small hydrides, halides and alkyls, and none of Ga, In, Sn or Zn), ωB97M-V is off by a mean of 0.16 eV (1.6%), which passes the limit of 3% that was set beforehand, as do its trends. Its mean signed error is -1.5%, and its largest is 0.49 eV. Its differences between related molecules are 6% off, and 62 of the 63 that are clearly not zero have the right sign. The other methods' mean errors are PBE0-D3(BJ) 2.0% on 52, r²SCAN-D4 2.6% on 52, B2GP-PLYP-D3(BJ) 1.4% on 52, CCSD(T) 0.7% on 52. Cases that ωB97M-V was probably fitted to don't count for it.", "On 16 measured thresholds of dissociative ionisation (of halomethanes, three hydrides and three carbonyls), ωB97M-V is off by a mean of 0.25 eV (2.1%), which passes the limit of 3% that was set beforehand, as do its trends. Its mean signed error is -2.1%, and its largest is 0.86 eV. Its differences between related molecules are 8% off, and 20 of the 21 that are clearly not zero have the right sign. The other methods' mean errors are PBE0-D3(BJ) 0.8% on 16, r²SCAN-D4 2.1% on 16, B2GP-PLYP-D3(BJ) 4.0% on 16, CCSD(T) 1.0% on 14.", "Vertical affinities and the other thresholds have no check of their own."], "check_of_the_search": "120 of these molecules, of up to 25 atoms, were drawn at random and calculated again from other starts, with twice the search. Of 63 main-group ones, 59 kept their ionisation energies and adiabatic affinity within 0.05 eV (about 0.5% of an ionisation energy), and in 1 a value changed by over 0.2 eV or only one search found the ion. Of 57 with a transition metal, 54 kept their ionisation energies and adiabatic affinity within 0.05 eV (about 0.5% of an ionisation energy), and in none a value changed by over 0.2 eV or only one search found the ion.", "check_in_a_second_code": "Psi4 1.11 repeated ωB97M-V's single points for 56 small molecules drawn at random, from its own first guess and with no search for the electronic state. Of 99 adiabatic ionisation energies and affinities, 88 agree within 0.02 eV (about 0.2% of an ionisation energy, or 1% of an affinity), and 9 differ by over 0.1 eV. In 8 of those Psi4's total energies are the higher, as they would be if it stopped in a higher state. The median difference is 0.3 meV. ", "ionisation": {"vertical_ionisation_energy": {"eV": {"ωB97M-V": 9.46, "PBE0-D3(BJ)": 9.3, "r²SCAN-D4": 9.15, "B2GP-PLYP-D3(BJ)": 9.57, "CCSD(T)": 9.64}, "agreement": "They agree on its sign, and span 0.49 eV (5% of ωB97M-V's).", "of_which_eV": {"spin–orbit": 0.0}}, "adiabatic_ionisation_energy": {"eV": {"ωB97M-V": 9.22, "PBE0-D3(BJ)": 9.05, "r²SCAN-D4": 8.92, "B2GP-PLYP-D3(BJ)": 9.32, "CCSD(T)": 9.4}, "agreement": "They agree on its sign, and span 0.48 eV (5% of ωB97M-V's).", "of_which_eV": {"zero-point": -0.09, "spin–orbit": 0.0}}, "the_ion's_relaxation_from_the_neutral's_structure_in_ωB97M-V_eV": -0.14, "the_orbital_that_is_emptied_in_ωB97M-V": {"percent_on": {"O 2p": 67, "H 1s": 22, "C 2p": 9}, "rms_radius_Å": 1.4, "without_that_electron_it_is_a": "doublet"}}, "attachment": {"notes": ["At the neutral's structure, THF⁻ isn't bound in these calculations, so no vertical affinity is given.", "No form of THF⁻ was found that holds its electron and lies less than 1 eV above THF, in ωB97X-D3(BJ) and without zero-point energy."]}, "breaking": {"a_threshold_is": "The least energy that an electron has to bring, for two parts at rest in their lowest forms. An ion can appear later than that, since no barrier or rate of breaking is calculated, and attachment happens only at the molecule's resonances, which aren't calculated either. A negative threshold means that the step gives out energy. To break a bond into neutrals or an ion pair, an electron usually has to excite the molecule first, which can take several eV more than the energy given. Only the breaks that are listed were calculated, and another, such as one within a ligand or the loss of H2 or HX, may need less.", "breaks": [{"parts": [{"species": "C4H7O (SMILES [CH]1CCCO1)", "spins": {"C4H7O (SMILES [CH]1CCCO1)": "doublet", "C4H7O⁺ (from the SMILES [CH]1CCCO1)": "singlet", "C4H7O⁻ (from the SMILES [CH]1CCCO1)": "singlet"}, "in_ωB97M-V_eV": {"adiabatic ionisation energy": 6.13, "adiabatic electron affinity": -0.18}}, {"species": "H", "name": "hydrogen atom", "spins": {"H": "doublet", "H⁺": "singlet", "H⁻": "singlet"}, "in_ωB97M-V_eV": {"adiabatic ionisation energy": 13.45, "adiabatic electron affinity": 0.76}}], "thresholds": [{"bond dissociation energy at 0 K": "THF → C4H7O (SMILES [CH]1CCCO1) + H", "eV": {"ωB97M-V": 3.91, "PBE0-D3(BJ)": 3.76, "r²SCAN-D4": 3.71, "B2GP-PLYP-D3(BJ)": 3.84, "CCSD(T)": 3.96}, "agreement": "They agree on its sign, and span 0.25 eV (6% of ωB97M-V's).", "of_which_eV": {"zero-point": -0.37, "spin–orbit": 0.0}}, {"dissociative ionisation": "e⁻ + THF → C4H7O⁺ (from the SMILES [CH]1CCCO1) + H + 2 e⁻", "eV": {"ωB97M-V": 10.04, "PBE0-D3(BJ)": 10.03, "r²SCAN-D4": 10.02, "B2GP-PLYP-D3(BJ)": 10.0, "CCSD(T)": 10.14}, "agreement": "They agree on its sign, and span 0.14 eV (1% of ωB97M-V's).", "of_which_eV": {"zero-point": -0.31, "spin–orbit": 0.0}, "dissociation_energy_of_THF⁺_into_these_in_ωB97M-V_eV": 0.82}, {"dissociative ionisation": "e⁻ + THF → C4H7O (SMILES [CH]1CCCO1) + H⁺ + 2 e⁻", "eV": {"ωB97M-V": 17.37, "PBE0-D3(BJ)": 17.4, "r²SCAN-D4": 17.31, "B2GP-PLYP-D3(BJ)": 17.42, "CCSD(T)": 17.56}, "agreement": "They agree on its sign, and span 0.25 eV (1% of ωB97M-V's).", "of_which_eV": {"zero-point": -0.37, "spin–orbit": 0.0}, "dissociation_energy_of_THF⁺_into_these_in_ωB97M-V_eV": 8.14}, {"dissociative attachment": "e⁻ + THF → C4H7O⁻ (from the SMILES [CH]1CCCO1) + H", "eV": {"ωB97M-V": 4.09, "PBE0-D3(BJ)": 4.1, "r²SCAN-D4": 4.01, "B2GP-PLYP-D3(BJ)": 4.09, "CCSD(T)": 4.06}, "agreement": "They agree on its sign, and span 0.09 eV (2% of ωB97M-V's).", "of_which_eV": {"zero-point": -0.45, "spin–orbit": 0.0}}, {"dissociative attachment": "e⁻ + THF → C4H7O (SMILES [CH]1CCCO1) + H⁻", "eV": {"ωB97M-V": 3.15, "PBE0-D3(BJ)": 3.18, "r²SCAN-D4": 3.03, "B2GP-PLYP-D3(BJ)": 3.34, "CCSD(T)": 3.23}, "agreement": "They agree on its sign, and span 0.31 eV (10% of ωB97M-V's).", "of_which_eV": {"zero-point": -0.37, "spin–orbit": 0.0}}, {"ion pair": "e⁻ + THF → C4H7O⁺ (from the SMILES [CH]1CCCO1) + H⁻ + e⁻", "eV": {"ωB97M-V": 9.28, "PBE0-D3(BJ)": 9.45, "r²SCAN-D4": 9.34, "B2GP-PLYP-D3(BJ)": 9.49, "CCSD(T)": 9.42}, "agreement": "They agree on its sign, and span 0.21 eV (2% of ωB97M-V's).", "of_which_eV": {"zero-point": -0.31, "spin–orbit": 0.0}}]}], "notes": ["In ωB97M-V the lowest dissociative ionisation here is e⁻ + THF → C4H7O⁺ (from the SMILES [CH]1CCCO1) + H + 2 e⁻, at 10.04 eV. It's the lowest in the other methods too.", "In ωB97M-V the lowest dissociative attachment here is e⁻ + THF → C4H7O (SMILES [CH]1CCCO1) + H⁻, at 3.15 eV. It's the lowest in the other methods too."]}, "structures": [{"species": "THF", "spin": "singlet", "in_ωB97X-D3(BJ)": {"parts": [{"part": "CH2", "count": 1, "distances_Å": {"C–H": [1.1, 1.103]}, "Hirshfeld_charge_e": 0.01}, {"part": "CH2", "count": 1, "distances_Å": {"C–C": 1.531, "C–H": [1.1, 1.103]}, "Hirshfeld_charge_e": 0.01}, {"part": "CH2", "count": 2, "distances_Å": {"C–C": 1.528, "C–H": [1.102, 1.107]}, "Hirshfeld_charge_e": 0.08}, {"part": "O", "count": 1, "distances_Å": {"C–O": [1.429, 1.429]}, "Hirshfeld_charge_e": -0.2}], "zero_point_energy_eV": 3.206, "atoms_Å": "C 0.000 0.000 0.000; C -1.331 0.088 0.750; C -1.485 1.598 0.920; O -0.160 2.120 1.036; C 0.796 1.126 0.659; H 0.494 -0.979 0.087; H -0.151 0.212 -1.071; H -2.174 -0.370 0.210; H -1.249 -0.403 1.734; H -1.981 2.049 0.040; H -2.057 1.881 1.818; H 1.323 0.765 1.563; H 1.540 1.585 -0.011"}}, {"species": "THF⁺", "spin": "doublet", "⟨S²⟩_in_ωB97M-V": 0.75, "starts_relaxed": {"by the learned potential": 30, "by DFT": 2}, "in_ωB97X-D3(BJ)": {"parts": [{"part": "CH2", "count": 1, "distances_Å": {"C–H": [1.098, 1.102]}, "Hirshfeld_charge_e": 0.12, "Hirshfeld_spin": 0.01}, {"part": "CH2", "count": 1, "distances_Å": {"C–C": 1.536, "C–H": [1.098, 1.102]}, "Hirshfeld_charge_e": 0.12, "Hirshfeld_spin": 0.01}, {"part": "CH2", "count": 2, "distances_Å": {"C–C": 1.52, "C–H": [1.105, 1.119]}, "Hirshfeld_charge_e": 0.32, "Hirshfeld_spin": 0.17}, {"part": "O", "count": 1, "distances_Å": {"C–O": [1.424, 1.425]}, "Hirshfeld_charge_e": 0.12, "Hirshfeld_spin": 0.63}], "zero_point_energy_eV": 3.115, "atoms_Å": "C 0.000 0.000 0.000; C -1.345 0.096 0.735; C -1.486 1.592 0.960; O -0.164 2.120 1.028; C 0.788 1.145 0.615; H 0.504 -0.965 0.143; H -0.116 0.167 -1.083; H -2.185 -0.311 0.157; H -1.316 -0.425 1.706; H -1.921 2.145 0.090; H -2.021 1.972 1.849; H 1.299 0.884 1.576; H 1.546 1.682 0.015"}}], "run_times": ["ωB97X-D3(BJ) relaxations of a neutral species, with its vibrations, and its single points in four functionals and with spin–orbit coupling, and its ions at that structure, its Hartree–Fock orbitals and its dipole in small fields, in PySCF, 3 runs (1 to 13 atoms): 6 to 953 s each on 4 vCPUs (AMD EPYC).", "CCSD(T) in a quadruple-zeta basis, in PySCF, 8 runs (12 to 13 atoms): 84 to 707 s each on 8 vCPUs (AMD EPYC, Intel Xeon).", "search over the ions' shapes, conformers and spins, with the learned potential OrbMol-v2, 2 runs (12 to 13 atoms): 40 to 79 s each on 4 vCPUs (AMD EPYC).", "ωB97X-D3(BJ) relaxations of a cation, with its vibrations, and its single points in four functionals and with spin–orbit coupling, in PySCF, 3 runs (1 to 13 atoms): 4 to 647 s each on 4 vCPUs (AMD EPYC).", "ωB97X-D3(BJ) relaxations of an anion, in PySCF (13 atoms): 40 s on 4 vCPUs (Intel Xeon).", "search over shapes, conformers and spins, with the learned potential OrbMol-v2 (12 atoms): 21 s on 4 vCPUs (AMD EPYC).", "ωB97X-D3(BJ) relaxations of an anion, with its vibrations, and its single points in four functionals and with spin–orbit coupling, in PySCF, 2 runs (1 to 12 atoms): 4 to 906 s each on 4 vCPUs (AMD EPYC).", "CCSD(T) in a quadruple-zeta basis, in PySCF, 3 runs (1 atoms): 4 s each on 4 vCPUs (AMD EPYC)."]}